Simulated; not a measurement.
{"formula": "Eu2ZnSi2O7", "space_group": "P-42_1m", "property": "Mössbauer parameters", "of": {"nucleus": "151Eu"}, "method": {"name": "r²SCAN", "program": "dft", "known_error": "In our tests its isomer shifts missed 26 measured ones by 1.3 mm/s on average, of a range of 14."}, "notes": ["The parameters are for atoms at rest. Velocities are for the γ ray of 21.54 keV. The coupling is eQVzz, for the ground level's tabulated quadrupole moment Q of +903 mb (Stone, IAEA, INDC(NDS)-0833, 2021).", "The isomer shift is against EuF₃, from the density at the nucleus by a straight line that is fitted to the measured shifts of 26 sites. It spreads the shifts of Eu(II) about half as widely again as they are measured. For Eu(III) it has held only in oxides and a fluoride. Beside Cl and Br, r²SCAN left that ion partly divalent, and its shift 4 mm/s too low. We haven't compared this nucleus's calculated couplings with measured ones.", "Spin–orbit coupling is left out, which can move the gradients at and beside Eu. In our tests it moved some heavy elements' by next to nothing, and Bi's in Bi₂Se₃ by over half.", "The gradients are those of the magnetic state, whose order, uneven filling of the orbitals or slight distortion can give a site a gradient or an asymmetry that the structure's symmetry forbids.", "In a metal, Eu that is really trivalent or of intermediate valence can come out too nearly divalent, with a shift that is several mm/s too low.", "The line was fitted to shifts from −13.6 to +0.8 mm/s, so one outside that range may be further off.", "The remaining notes are on the crystal's structure and ground state.", "r²SCAN can make the volume of a compound of divalent Eu 5% too small.", "r²SCAN can choose the wrong magnetic order in a metal."], "caution": "The crystal's structure or ground state is in some doubt; see the notes after the results.", "values": {"sites": {"Eu": {"isomer_shift_mm_per_s": -14.2, "quadrupole_coupling_mm_per_s": -14.87, "Vzz_1e21_V_per_m2": -11.8, "asymmetry": 0.03, "Vzz_axis": "at 38° to its shortest bond (to O)"}}}, "structure": {"cell": {"a": 7.986, "c": 5.159}, "sites": [["Eu", "4e", 0.1645, 0.6645, 0.4922], ["Zn", "2a", 0, 0, 0], ["Si", "4e", 0.3607, 0.8607, 0.0526], ["O", "2c", 0, 0.5, 0.8422], ["O", "4e", 0.3591, 0.8591, 0.7421], ["O", "8f", 0.0801, 0.19, 0.8]], "relaxed_in": "r²SCAN", "starting_structure": "a guess, made by putting other elements into another crystal's structure, and relaxing or resizing it with learned potentials"}, "ground_state": {"method": "r²SCAN", "program": "dft", "energy_above_hull_meV_per_atom": 0, "magnetic_order": "ferromagnetic", "kind_of_order_is_decided_in_this_method": false}, "notes_on_the_results": {"notes": ["No hyperfine field is given, since in our tests at Eu and Gd its contact part was 3 to 8 times the whole measured field.", "The remaining notes are on the crystal's structure and ground state.", "Learned potentials relaxed some other structures of this formula and put them higher, and DFT didn't calculate them, so one may still be lower.", "Going by its formulas, the lowest mixture of competing phases holds more trivalent Eu than the crystal does. r²SCAN binds that ion too weakly, and so puts the crystal too low against that mixture.", "The magnetic order is undecided, since the lowest states are too close to rank with confidence.", "r²SCAN puts europium's filled 4f states too high, which often closes a gap, and then makes its magnetic order unreliable. In that functional the crystal's electrons nearly fill whole bands, so the real one may well be a semiconductor."]}, "run_times": {"this_property": ["r²SCAN single point with electric field gradients, 2 runs (24 atoms, spin-polarised): 86 s (300 k-points) and 3.1 min (576 k-points) on 16 vCPUs (Intel Xeon)."]}}